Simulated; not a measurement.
{"formula": "Tl2SnO3", "space_group": "Pnma", "property": "Seebeck coefficient against doping and temperature", "of": {"carriers": "electrons"}, "method": {"name": "Boltzmann equation at a constant relaxation time, on r²SCAN's bands with spin–orbit coupling", "program": "The DFT code and BoltzTraP2 26.3.1", "known_error": "In our only tests with gaps over 1 eV in r²SCAN, on three oxides and TiCoSb, whose gaps reach 2.2 eV, it fell short of all 14 measured coefficients, typically by a third. Our checks add no k-points between the lines that a note describes, so a value can occasionally be off by several times what they show, above all where many bands cross near an edge, as in a supercell."}, "notes": ["Each mass is that of one parabolic band with as many electrons and the same conductivity or Seebeck coefficient.", "The values without an axis are for grains of all orientations side by side.", "While one sign of carrier conducts, the coefficient depends on how the relaxation time changes with energy, and not on its length. The second set of values has scattering in proportion to the density of states, which in doped crystals missed measurements by more, nearly always falling short, and sometimes had the wrong sign.", "Doping only moves the Fermi level in the static crystal's bands, which is crude at 10²¹ per cm³. Phonon drag and polarons are left out, and whether the crystal can be so doped or so heated isn't calculated.", "The remaining notes are on the crystal's structure and ground state.", "The gap in r²SCAN is typically 20 to 30% too narrow, by our tests."], "values": {"net_doping_per_cm3": [1e+18, 1e+19, 1e+20, 1e+21], "seebeck_coefficient_microvolt_per_K": {"300 K": [-357, -176, -107, -40], "600 K": [-518, -331, -199, -79], "900 K": [-629, -435, -261, -109]}, "seebeck_coefficient_with_scattering_by_density_of_states_microvolt_per_K": {"300 K": [-305, -123, 3, -39], "600 K": [-397, -205, -51, -59], "900 K": [-477, -282, -114, -73]}, "seebeck_coefficient_by_axis_microvolt_per_K": {"a": {"300 K": [-358, -176, -84, -41], "600 K": [-494, -304, -164, -77], "900 K": [-595, -401, -230, -102]}, "b": {"300 K": [-360, -180, -145, -43], "600 K": [-561, -375, -241, -86], "900 K": [-671, -476, -294, -119]}, "c": {"300 K": [-354, -171, -79, -28], "600 K": [-484, -294, -154, -51], "900 K": [-577, -382, -210, -71]}}, "conductivity_over_relaxation_time_1e18_per_ohm_m_s": {"300 K": [0.083, 0.81, 7.4, 57], "600 K": [0.075, 0.75, 6.9, 55], "900 K": [0.067, 0.66, 6.3, 54]}, "conductivity_over_relaxation_time_by_axis_1e18_per_ohm_m_s": {"a": {"300 K": [0.077, 0.76, 6.7, 30], "600 K": [0.066, 0.64, 5.3, 31], "900 K": [0.05, 0.5, 4.4, 31]}, "b": {"300 K": [0.086, 0.86, 9.0, 110], "600 K": [0.092, 0.93, 10, 110], "900 K": [0.1, 1.0, 11, 110]}, "c": {"300 K": [0.084, 0.82, 6.5, 28], "600 K": [0.068, 0.66, 5.2, 26], "900 K": [0.049, 0.48, 4.1, 23]}}, "undoped_seebeck_coefficient_microvolt_per_K": {"900 K": -349}, "undoped_seebeck_coefficient_with_scattering_by_density_of_states_microvolt_per_K": {"900 K": -694}, "undoped_seebeck_coefficient_by_axis_microvolt_per_K": {"a": {"900 K": -531}, "b": {"900 K": -185}, "c": {"900 K": -636}}, "undoped_conductivity_over_relaxation_time_1e18_per_ohm_m_s": {"900 K": 0.0018}, "undoped_conductivity_over_relaxation_time_by_axis_1e18_per_ohm_m_s": {"a": {"900 K": 0.0012}, "b": {"900 K": 0.0032}, "c": {"900 K": 0.0011}}, "undoped_carriers_of_each_sign_per_cm3": {"900 K": 1.9e+16}, "fermi_level_above_the_conduction_band_bottom_eV": {"300 K": [-0.04, 0.04, 0.18, 0.36], "600 K": [-0.15, -0.02, 0.13, 0.36], "900 K": [-0.3, -0.12, 0.07, 0.34]}, "conductivity_mass_in_electron_masses": {"300 K": [0.34, 0.35, 0.38, 0.5], "600 K": [0.37, 0.38, 0.41, 0.51], "900 K": [0.42, 0.42, 0.44, 0.52]}, "seebeck_mass_in_electron_masses": {"300 K": [0.35, 0.36, 0.84, 1.3], "600 K": [0.61, 0.65, 1.0, 1.4], "900 K": [0.96, 0.98, 1.1, 1.3]}, "highest_power_factor_over_relaxation_time_1e10_W_per_m_K2_s": {"300 K": 20, "600 K": 44, "900 K": 70}, "doping_at_that_power_factor_per_cm3": {"300 K": 4e+20, "600 K": 4e+20, "900 K": 6e+20}, "seebeck_coefficient_at_that_power_factor_microvolt_per_K": {"300 K": -91, "600 K": -129, "900 K": -147}, "with_a_coefficient_of_at_least_100_microvolt_per_K": {"highest_power_factor_over_relaxation_time_1e10_W_per_m_K2_s": {"300 K": 19}, "doping_at_that_power_factor_per_cm3": {"300 K": 3e+20}, "seebeck_coefficient_at_that_power_factor_microvolt_per_K": {"300 K": -101}}, "gap_of_these_bands_eV": 1.39}, "structure": {"cell": {"a": 10.265, "b": 3.247, "c": 12.603}, "sites": [["Tl", "4c", 0.1416, 0.25, 0.1063], ["Tl", "4c", 0.2975, 0.25, 0.3469], ["Sn", "4c", 0.0348, 0.25, 0.6102], ["O", "4c", 0.049, 0.25, 0.3115], ["O", "4c", 0.2046, 0.25, 0.692], ["O", "4c", 0.3945, 0.25, 0.0123]], "relaxed_in": "r²SCAN", "starting_structure": "a calculated one from the Materials Project"}, "ground_state": {"method": "r²SCAN", "program": "dft", "energy_above_hull_meV_per_atom": 0, "magnetic_order": "none"}, "notes_on_the_results": {"notes": ["The bands have a gap of 1.39 eV, against a gap of 1.47 eV without spin–orbit coupling.", "The sums count the calculated bands' states within 1.2 eV of the band edges, with BoltzTraP2's limit on the Fermi function's argument (fd._FD_XMAX) set to 60. For the second set, our script finds the mean squared velocity at each energy in bins of 0.005 meV, on up to eight randomly shifted k-meshes.", "BoltzTraP2 interpolated the bands from 653 k-points that symmetry leaves distinct, and misses further points near the edges by about 2 meV. The crystal's lattice planes lie up to 12.6 Å apart, so each k-point near a band edge was put on a line of 12 across the zone, at right angles to those planes. As a check, the sums were repeated with lines of half as many, and with a Fourier series that is smoother from one line to the next, each time with other random shifts. That changes the given tables of Seebeck coefficients and conductivities by 1% or less, with a coefficient's size taken as at least 86 μV/K and at most 500.", "The undoped values hang on the gap, and the coefficient above all on the assumption that electrons and holes have the same relaxation time. At 900 K they hold only for a perfect crystal, since a real one's defects can outnumber so few carriers. At 300 and 600 K so few carriers cross the gap that they aren't given.", "The highest power factor is sought among the dopings of 10¹⁷ to 10²¹ per cm³ that give the coefficient the carriers' own sign, and leave the Fermi level within 0.5 eV of the gap. At 300 K its coefficient is under 100 μV/K in size, so the carriers' own conduction of heat would leave a poor thermoelectric."]}, "run_times": {"this_property": ["r²SCAN+SOC single point with band energies, 3 runs (24 atoms, 24 k-points): from 30 s (bands at 28 k-points) to 4.2 min (bands at 90 k-points) on 16 vCPUs, summing to 8.7 min.", "r²SCAN+SOC single point with band energies (24 atoms, 24 k-points, bands at 149 k-points): 5 s on one H100 GPU.", "r²SCAN+SOC single point with band energies, 2 runs (24 atoms, 24 k-points, bands at 164 k-points): 2.0 to 2.4 min each on 16 vCPUs (Intel Xeon).", "BoltzTraP2, band interpolation and Boltzmann transport, 3 runs (24 atoms, 13 bands): from 27 s (653 irreducible k-points) to 44 s (587 irreducible k-points) on 4 vCPUs (AMD EPYC), summing to 1.9 min.", "Together these used 3.6 vCPU-hours and 5 s of an H100."]}}